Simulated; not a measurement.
{"title": "A matched pair for the selective deposition of HfO₂: Hf(NMe₂)₄, with SiMe₃(OMe) as the inhibitor, on Ru(0001) and on HfO₂", "precursor": "Hf(NMe₂)₄ [tetrakis(dimethylamido)hafnium]", "inhibitor": "SiMe₃(OMe) [methoxytrimethylsilane]", "co-reactant": "H₂O [water]", "series": ["Selective deposition: Hf(NMe₂)₄ [tetrakis(dimethylamido)hafnium], after each inhibitor, on two surfaces. The first is bare Ru(0001), and the second is amorphous HfO₂ with 6.7 OH per nm²"], "method": "Plane-wave PAW DFT, on periodic slabs. Learned potentials quenched any glass and proposed the poses and paths, and r²SCAN+rVV10 refined the lowest, so it gives the structures, bond lengths and charges. The other functionals' energies are single points on those structures, with hybrids only where the slab has a gap. A lower pose or path may exist, and only a few sorts of first reaction were searched. On a layer those were up to three sorts at what is left of the surface, and one attack on the inhibitor.", "known_errors": "Such calculations failed our test of whether they predict a measured selectivity. A kinetic rule, which we fixed beforehand, turned their energies into a call of growth on one surface, on the other, or with no selectivity. It was right for 22 of 50 published cases (44%), where always saying “no selectivity” is right for 25. Of the 25 selective cases it got 6 and had 3 backwards, and it called 9 of the other 25 selective. Where all the functionals agreed it was right for 19 of 38. On 24 further cases it got 11, as does that same guess. This tests the slabs, the energies and that rule together, and says nothing of any one energy's accuracy. The simpler comparisons of rates that are given here weren't tested themselves, and neither they nor the methods' agreement should be read as a forecast of whether or where a film grows. Each surface is one small, ideal patch, which is taken to stay as it is. A rate is that of the most reactive site that was found, however scarce, so a face with few such sites can seem as reactive as one with many. Steps, grain boundaries, dirt, later reactions, the precursor's decomposition in the gas and the growth of nuclei are left out, so a ratio of first steps' rates isn't a film's selectivity. This method's transition states missed our check against measurements: r²SCAN+rVV10 put 18 of 19, mostly of small molecules on silicon and metals, lower against the gas than experiments do, and was off by 0.38 eV on average (76% of their mean size, or 3.7 decades in a rate at 250 °C), and rev-vdW-DF2 by 0.30 eV (59%). A second check judged r²SCAN+rVV10's mean errors by pass marks that we fixed beforehand. Its measurements are mostly of small molecules, and its desorptions mostly of weakly bound ones, near 200 K. The 55 free-energy barriers to desorption from metals were 22% off, mostly too high, which passes, but is no better than guessing one value for all (rev-vdW-DF2 was 30% off, mostly too low, and misses). Without Au and Ag r²SCAN+rVV10's error is 32%, which would miss. The 31 on bare oxides and graphite were 18% off, which passes (rev-vdW-DF2 was 29% off, and misses). The 20 prefactors of desorption were 1.5 decades off, mostly too high, which only just passes, but is no better than guessing one value for all. The 16 free-energy barriers to a first reaction on metals were 26% off, mostly too low, which misses (rev-vdW-DF2 was 26% off, mostly too low, and misses). The 14 free-energy barriers to a layer's decomposition on metals were 51% off, mostly too high, which misses, and is no better than guessing one value for all (rev-vdW-DF2 was 50% off, and misses). The worst was four times too high, in a perfect layer that left its fragments no free site, and 3 more layers gave no value. The 10 chances that a precursor reacts at a collision were 4.2 decades off, too high in 8, which misses, and is no better than guessing one value for all (rev-vdW-DF2 was 4.0 decades off, too high in 8, and misses). About half of those references are our estimates from the dose that saturates a face, whereas the calculation is for its best site. The 12 chances that H₂ or CH₄ reacts at a collision with a metal were 1.6 decades off, too high in 12, which passes (rev-vdW-DF2 was 1.0 decades off, too high in 10, and passes). The 43 full layers' densities were 27% off, which misses. On metals the outcome was right for 42 of 43 molecules that react on heating, and 18 of 27 that leave whole, which misses. Another 5 of its slowest cases hadn't ended. No rate was checked for a precursor of Mo, Ru or Hf, on a native oxide, or for any precursor on a layer.", "definitions": "Energies are electronic ones, in eV, with no zero-point term. A binding energy, a top and a reaction energy count from the surface and the molecule apart, and are negative where they lie lower. A reaction's top is its highest saddle, or what stands in for one, and its products may lie higher still. Its barrier is that top above the whole molecule's bound state, as it's given. No barrier was searched between that state and the gas or a path's start, so the desorption barrier is taken as the binding's size. A reaction's values are those of the site where its path was followed, and its product may lie lower at another. A table of the fastest reaction's rates takes each method's own fastest at each temperature. But on a layer each reaction's way in from the gas was followed too, and gives the top where it's the harder step. A layer's loss counts from the intact layer, with any co-reactant apart. It's that of one of the better-held molecules, so a weaker one may go sooner, and the last ones later. A method that has no value for it is given r²SCAN+rVV10's in the fates. Those and the uptakes are a freshly dosed layer's, before any co-reactant. A star marks what is bound to the surface, and ·H a molecule or ligand that has taken up a hydrogen.", "rates": {"about": "Rates are by transition-state theory, from each named method's energies on r²SCAN+rVV10's structures, with a value for each temperature. The spread is the range of the methods' logarithms. rev-vdW-DF2 and optB88-vdW are close kin, so their agreement shows little. Gases are ideal, with their translation, rigid rotation, symmetry number and spin. Calculated vibrations are r²SCAN+rVV10's harmonic ones, of the whole molecule and of the surface's light atoms that it engages. A small imaginary one counts as real, and any under 50 cm⁻¹ is raised to that. Estimated vibrations come from a rule of ours, which turns a gas's rigid motions into soft vibrations and is fitted to calculated ones, so their prefactors are only typical ones. On 919 calculated states, most of them outside that fit, it misses the free energy's thermal part by 12% on average (about 13-fold in a rate at 280 °C), and by far more with bulky ligands, so it's shifted to match a like calculated state where there is one. For a bulky precursor that is bonded or reacting on an insulator's layer, that shift instead comes from fits of ours to how tightly its structure is held, made on about 4,000 calculated states. With each face left out in turn, they miss those states' thermal part by 5% on average (about threefold in a rate at 250 °C). They're less sure in the most crowded states, and at a top that is no saddle. On a conductor's layer the same fits are used, and are less sure, since they were made on insulators. They're corrected there by half of their mean miss on the clean face, for that precursor or else for others. Every site is taken to cover 0.2 nm², to match the calculated one, to ignore its neighbours and to trap each molecule that strikes it while it's empty. Desorption follows from that by detailed balance. “At once” marks a constant over kT/h, about 10¹³ s⁻¹, where this theory fails and no spread is given. A reaction's rate is how fast an unreacted site is converted for good, if that were its only reaction. A product can fall back until its by-product leaves, or until a further step uses it up, which is assumed to take a second. Only the time that a site spends unreacted is counted, so a rate can exceed that step's. A reaction with no barrier, whose product lies below the bound molecule, is taken straight from the gas, with no wait as that molecule, so its rate is an upper limit. A layer's group that leaves as a molecule counts as lost only once it's in the gas. An H atom that splits off an arriving molecule on a metal is assumed not to return. The rate includes the wait for a molecule, so it can't exceed the collisions, and methods that all reach that limit may still differ on the barrier. Tunnelling, other conformers and a weakly bound molecule's free gliding are left out, so the spread isn't the whole error. These are single steps on an ideal face, and not rates of growth.", "celsius": [150, 250, 350], "pressures_Pa": {"inhibitor": 100, "co-reactant": 100}}, "surfaces": {"Ru(0001)": {"is": "bare Ru(0001)", "work_function_eV": {"r²SCAN+rVV10": 5.15}}, "HfO₂": {"is": "amorphous HfO₂ with 6.7 OH per nm²", "note": "This is one patch of 1.2 nm² of one glass, whose sites differ from each other and from other patches'.", "slab's_band_edges_from_the_vacuum_eV": {"r²SCAN+rVV10": {"highest_filled": -5.69, "lowest_empty": -1.4}, "HSE06-D3(BJ)": {"highest_filled": -6.39, "lowest_empty": -1.07}}}}, "precursor_on_the_clean_surfaces": {"Ru(0001)": {"cell": "1.01 nm², 64 atoms before the gas, 3×3 k-points and 510 eV", "doubts": ["Some of these results are doubtful; see the notes after them."], "whole_molecule": {"held_by": "3 bonds between its Hf and the face's Ru and 3 bonds between its N and the face's Ru", "shortest_distances_Å": {"its Hf to the face's Ru": 2.85, "its N to the face's Ru": 2.22}, "its_most_stretched_bond": "Hf–N, by 5%", "bader_charge_of_the_bound_molecule_e": 0.01, "binding_energy_eV": {"r²SCAN+rVV10": -4.0, "rev-vdW-DF2": -3.24, "optB88-vdW": -3.21, "spread": "0.79 eV (20%)"}, "vibrations": "calculated", "desorption": {"log10_rate_constant_per_second": {"r²SCAN+rVV10": [-23.9, -14.8, -8.6], "rev-vdW-DF2": [-14.8, -7.4, -2.5], "optB88-vdW": [-14.5, -7.2, -2.3], "spread": [9.4, 7.6, 6.3]}}}, "fastest_reaction_by_r²SCAN+rVV10_at_250_C": {"equation": "Hf(NMe₂)₄ → C₈H₂₃HfN₄* + H*, by C–H scission", "doubts": ["Some of these results are doubtful; see the notes after them."], "sort": "scission of one of its C–H bonds", "lengths_at_its_top_Å": {"C–H, parting": 1.52}, "bader_charge_of_the_gas's_atoms_at_its_end_e": -0.48, "reaction_energy_eV": {"r²SCAN+rVV10": -4.51, "rev-vdW-DF2": -3.7, "optB88-vdW": -3.55, "spread": "0.96 eV (21%)"}, "vibrations": "calculated", "notes_on_the_results": {"doubts": ["On its path the molecule comes near its periodic image, so the values include that contact."]}}, "other_reactions": [{"equation": "Hf(NMe₂)₄ → Hf(NMe₂)₃* + NMe₂*", "doubts": ["Some of these results are doubtful; see the notes after them."], "r²SCAN+rVV10": {"reaction_energy_eV": -3.94}, "notes_on_the_results": {"doubts": ["At 250 °C its product mostly falls back.", "On its path the molecule comes near its periodic image, so the values include that contact."]}}], "notes_on_the_results": {"doubts": ["The bound molecule comes within 2.8 Å of its periodic image, so its energy includes that contact."]}}, "HfO₂": {"cell": "1.19 nm², 105 atoms before the gas, 1×1 k-points and 540 eV", "doubts": ["Some of these results are doubtful; see the notes after them."], "whole_molecule": {"held_by": "1 bond between its Hf and the face's O, 1 bond between its N and the face's Hf and 1 hydrogen bond between its N and the face's H", "shortest_distances_Å": {"its Hf to the face's O": 2.13, "its N to the face's Hf": 2.33, "its N to the face's H": 1.88}, "its_most_stretched_bond": "Hf–N, by 11%", "bader_charge_of_the_bound_molecule_e": 0.07, "binding_energy_eV": {"r²SCAN+rVV10": -2.19, "rev-vdW-DF2": -1.83, "optB88-vdW": -2.14, "HSE06-D3(BJ)": -2.18, "ωB97M-V": -2.24, "spread": "0.41 eV (19%)"}, "vibrations": "calculated", "desorption": {"log10_rate_constant_per_second": {"r²SCAN+rVV10": [-2.5, 2.2, 5.5], "rev-vdW-DF2": [1.7, 5.7, 8.3], "optB88-vdW": [-1.9, 2.7, 5.9], "HSE06-D3(BJ)": [-2.4, 2.3, 5.5], "ωB97M-V": [-3.2, 1.7, 5.0], "spread": [4.9, 4.0, 3.3]}}}, "fastest_reaction_by_r²SCAN+rVV10_at_250_C": {"equation": "O–H* + Hf(NMe₂)₄ → O–Hf(NMe₂)₃* + HNMe₂", "doubts": ["Some of these results are doubtful; see the notes after them."], "sort": "exchange of its NMe₂ with the face's O–H", "lengths_at_its_top_Å": {"O–H, parting": 1.1, "H–N, forming": 1.5, "Hf–O, forming": 2.56}, "desorption_barrier_of_the_by_product_eV": {"r²SCAN+rVV10": 1.08, "rev-vdW-DF2": 0.94, "optB88-vdW": 1.08, "HSE06-D3(BJ)": 0.92, "ωB97M-V": 1.17, "spread": "0.25 eV (23%)"}, "vibrations": "calculated and estimated", "notes_on_the_results": {"doubts": ["Another proposed path, which might be lower, came to nothing in DFT."]}}, "other_reactions": [{"equation": "Hf(NMe₂)₄ → HfC₈H₂₄N₄(H)*, with what it took from the face in brackets", "no_result": "DFT followed it, but its top, its product or its rate was unsound, so its values are left out. As calculated it wasn't clearly faster than those that are given, though it might be."}, {"equation": "Hf(NMe₂)₄ → Hf(NMe₂)₃* + NMe₂*", "no_result": "DFT followed it, but its top, its product or its rate was unsound, so its values are left out. As calculated it wasn't clearly faster than those that are given, though it might be."}], "notes_on_the_results": {"doubts": ["The face has rearranged under the bound molecule, in that 1 of its Hf–O bonds parted. The binding includes that, and no barrier to it was searched for."]}}}, "inhibitor_on_the_clean_surfaces": {"Ru(0001)": {"cell": "1.01 nm², 64 atoms before the gas, 3×3 k-points and 540 eV", "whole_molecule": {"held_by": "1 bond between its O and the face's Ru", "shortest_distances_Å": {"its O to the face's Ru": 2.33}, "bader_charge_of_the_bound_molecule_e": -0.02, "binding_energy_eV": {"r²SCAN+rVV10": -1.04, "rev-vdW-DF2": -0.74, "optB88-vdW": -0.81, "spread": "0.30 eV (29%)"}, "vibrations": "calculated", "desorption": {"log10_prefactor_per_second_at_250_C": 18.0, "log10_rate_constant_per_second": {"r²SCAN+rVV10": [6.1, 8.4, 9.9], "rev-vdW-DF2": [9.7, 11.3, 12.4], "optB88-vdW": [8.9, 10.7, 11.8], "spread": [3.6, 2.9, 2.5]}}}, "fastest_reaction_by_r²SCAN+rVV10_at_250_C": {"equation": "SiMe₃(OMe) → C₄H₁₁OSi* + H*, by C–H scission", "doubts": ["Some of these results are doubtful; see the notes after them."], "sort": "scission of one of its C–H bonds", "lengths_at_its_top_Å": {"C–H, parting": 1.46}, "bader_charge_of_the_gas's_atoms_at_its_end_e": -0.63, "reaction_energy_eV": {"r²SCAN+rVV10": -1.85, "rev-vdW-DF2": -1.46, "optB88-vdW": -1.36, "spread": "0.49 eV (26%)"}, "vibrations": "calculated", "log10_prefactor_per_second_at_250_C": 12.5, "notes_on_the_results": {"doubts": ["Its reaction energy is that of a lower form of the product, to which no way was calculated."]}}, "other_reactions": [{"equation": "SiMe₃(OMe) → SiMe₃* + OMe*", "doubts": ["Some of these results are doubtful; see the notes after them."], "r²SCAN+rVV10": {"reaction_energy_eV": -1.36}, "notes_on_the_results": {"doubts": ["Its top is a constrained structure, and no saddle.", "At 250 °C its product mostly falls back.", "On its path the molecule comes near its periodic image, so the values include that contact.", "Its reaction energy is that of a lower form of the product, to which no way was calculated."]}}]}, "HfO₂": {"cell": "1.19 nm², 105 atoms before the gas, 1×1 k-points and 540 eV", "whole_molecule": {"held_by": "1 bond between its O and the face's Hf", "shortest_distances_Å": {"its O to the face's Hf": 2.39}, "bader_charge_of_the_bound_molecule_e": 0.01, "binding_energy_eV": {"r²SCAN+rVV10": -1.28, "rev-vdW-DF2": -1.05, "optB88-vdW": -1.32, "HSE06-D3(BJ)": -1.39, "ωB97M-V": -1.41, "spread": "0.36 eV (28%)"}, "vibrations": "calculated", "desorption": {"log10_prefactor_per_second_at_250_C": 18.8, "log10_rate_constant_per_second": {"r²SCAN+rVV10": [4.9, 7.6, 9.4], "rev-vdW-DF2": [7.7, 9.8, 11.2], "optB88-vdW": [4.4, 7.2, 9.0], "HSE06-D3(BJ)": [3.6, 6.5, 8.4], "ωB97M-V": [3.3, 6.3, 8.3], "spread": [4.4, 3.5, 2.9]}}}, "fastest_reaction_by_r²SCAN+rVV10_at_250_C": {"equation": "O–H* + SiMe₃(OMe) → O–SiMe₃* + MeOH", "sort": "exchange of its OMe with the face's O–H", "lengths_at_its_top_Å": {"O–H, parting": 0.96, "Si–O, parting": 2.09, "H–O, forming": 2.33, "Si–O, forming": 1.82}, "desorption_barrier_of_the_by_product_eV": {"r²SCAN+rVV10": 0.81, "rev-vdW-DF2": 0.63, "optB88-vdW": 0.76, "HSE06-D3(BJ)": 0.67, "ωB97M-V": 0.81, "spread": "0.18 eV (22%)"}, "vibrations": "calculated", "log10_prefactor_per_second_at_250_C": 11.8}, "other_reactions": [{"equation": "SiMe₃(OMe) → SiMe₃* + OMe*, with further changes of bonds", "r²SCAN+rVV10": {"reaction_energy_eV": -1.51}, "notes_on_the_results": {"doubts": ["Bonds other than its own changed too, and the energies include that.", "A path with a saddle 0.34 eV lower was passed over, for its poorer product or its other stages."]}}]}}, "inhibitor_layers": {"Ru(0001)": {"form": "a layer of SiC₄H₁₁O from SiMe₃(OMe), held by C–Ru and O–Ru bonds (SiMe₃(OMe) → SiC₄H₁₁O* + ½ H₂)", "molecules_in_the_cell": 4, "molecules_per_nm2": 2.5, "height_Å": 5.0, "bonds_to_the_face": {"Si–Ru": {"for_each_molecule": 0.5, "mean_Å": 2.36}, "C–Ru": {"for_each_molecule": 2.5, "mean_Å": 2.16}, "O–Ru": {"for_each_molecule": 1.0, "mean_Å": 2.26}}, "share_of_the_face_hidden_from_above": 0.92, "widest_opening_from_above_Å": 1.0, "widest_opening_with_one_missing_Å": 5.7, "energy_of_adding_the_first_eV": {"r²SCAN+rVV10": -1.23, "rev-vdW-DF2": -0.97, "optB88-vdW": -0.93, "spread": "0.30 eV (24%)"}, "loss_by_heat": {"doubts": ["Only the scission of one of each molecule's Si–C bonds was searched. Its other bonds may part far sooner.", "Some of these results are doubtful; see the notes after them."], "reaction_energy_eV": {"r²SCAN+rVV10": -0.52, "rev-vdW-DF2": -0.47, "optB88-vdW": -0.34, "spread": "0.18 eV (35%)"}, "vibrations": "estimated", "log10_rate_of_crossing_its_top_per_molecule_per_second": {"r²SCAN+rVV10": [10.7, 11.3, 11.6], "rev-vdW-DF2": [10.9, 11.4, 11.7], "optB88-vdW": [10.3, 10.9, 11.3], "spread": [0.6, 0.5, 0.4]}, "notes_on_the_results": {"doubts": ["By r²SCAN+rVV10 at 250 °C its product mostly falls back, so its rate of crossing is an upper limit on its decomposing by this path.", "Its top has no imaginary vibration among the atoms that were moved, so it's very flat, or needs more of the face to move.", "In C₄H₁₁OSi* → CH₂* + C₃H₉OSi* nothing was followed to the gas. Its products lie where the path ended, which may be far above their lowest places. So the molecule may decompose nearly as fast as it crosses that top.", "Of the layer's molecules, 2 broke further as it was packed. Only the others were tried, and the best held of those where the better-held half has none."]}}, "loss_by_H₂O": {"doubts": ["Some of these results are doubtful; see the notes after them."], "reaction_energy_with_the_by_product_in_the_gas_eV": {"r²SCAN+rVV10": 0.53, "rev-vdW-DF2": 0.41, "optB88-vdW": 0.46, "spread": "0.12 eV (23%)"}, "the_same_with_the_product_settled_to_a_lower_form_which_the_rates_do_not_use_eV": {"r²SCAN+rVV10": 0.39, "rev-vdW-DF2": 0.25, "optB88-vdW": 0.29, "spread": "0.14 eV (36%)"}, "vibrations": "calculated", "log10_rate_per_molecule_per_second": {"r²SCAN+rVV10": [-1.6, -0.7, -0.1], "rev-vdW-DF2": [-2.4, -1.4, -0.6], "optB88-vdW": [-1.3, -0.5, 0.1], "spread": [1.1, 0.9, 0.7]}, "notes_on_the_results": {"doubts": ["This is of H₂O's binding. The face has rearranged under the bound molecule, in that 1 of its Ru–O, 1 of its Ru–C and 1 of its Ru–H bonds parted. The binding includes that, and no barrier to it was searched for.", "The layer is crowded, in that its weakest molecule gains 0.4 eV less than a lone one in r²SCAN+rVV10. Any one molecule's loss can relieve that, so a fast loss may only thin the layer.", "Of the layer's molecules, 2 broke further as it was packed. Only the others were tried, and the best held of those where the better-held half has none."]}}}, "HfO₂": {"height_Å": 3.5, "bonds_to_the_face": {"Si–O": {"for_each_molecule": 1.0, "mean_Å": 1.66}}, "share_of_the_face_hidden_from_above": 0.76, "widest_opening_from_above_Å": 3.6, "widest_opening_with_one_missing_Å": 5.1, "face's_protons_left_in_the_cell": {"O–H": 5}, "energy_of_adding_the_first_eV": {"r²SCAN+rVV10": -0.45, "rev-vdW-DF2": -0.37, "optB88-vdW": -0.48, "HSE06-D3(BJ)": -0.57, "ωB97M-V": -0.49, "spread": "0.20 eV (44%)"}, "loss_by_heat": {"equation": "C₃H₉OSi* + H* → C₃H₁₀OSi", "note": "In r²SCAN+rVV10 its top is crossed far faster than this, and the rate is set by the escape of what leaves.", "reaction_energy_with_the_by_product_adsorbed_eV": {"r²SCAN+rVV10": 0.79, "rev-vdW-DF2": 0.72, "optB88-vdW": 0.72, "HSE06-D3(BJ)": 0.78, "ωB97M-V": 0.82, "spread": "0.10 eV (13%)"}, "reaction_energy_with_the_by_product_in_the_gas_eV": {"r²SCAN+rVV10": 2.28, "rev-vdW-DF2": 2.01, "optB88-vdW": 2.25, "HSE06-D3(BJ)": 2.31, "ωB97M-V": 2.36, "spread": "0.35 eV (15%)"}, "vibrations": "calculated", "log10_rate_per_molecule_per_second": {"r²SCAN+rVV10": [-7.8, -2.9, 0.5], "rev-vdW-DF2": [-4.7, -0.3, 2.6], "optB88-vdW": [-7.5, -2.6, 0.7], "HSE06-D3(BJ)": [-8.2, -3.1, 0.2], "ωB97M-V": [-8.8, -3.6, -0.2], "spread": [4.1, 3.3, 2.8]}}, "loss_by_H₂O": {"equation": "C₃H₉OSi* + H₂O → C₃H₁₀OSi + OH*", "reaction_energy_with_the_by_product_in_the_gas_eV": {"r²SCAN+rVV10": 0.47, "rev-vdW-DF2": 0.45, "optB88-vdW": 0.59, "HSE06-D3(BJ)": 0.62, "ωB97M-V": 0.55, "spread": "0.17 eV (36%)"}, "vibrations": "calculated", "log10_rate_per_molecule_per_second": {"r²SCAN+rVV10": [0.5, 1.0, 1.0], "rev-vdW-DF2": [0.1, 0.3, 0.5], "optB88-vdW": [0.1, 0.5, 0.6], "HSE06-D3(BJ)": [-0.7, -0.3, -0.1], "ωB97M-V": [-0.5, 0.2, 0.4], "spread": [1.2, 1.3, 1.1]}}}}, "precursor_on_a_full_layer": {"Ru(0001)": {"note": "These take the layer as given, though r²SCAN+rVV10 doesn't show it to stay at 150 or 250 or 350 °C.", "cell": "1.57 nm², with 168 atoms in the slab and its layer, 2×2 k-points and a cutoff of 540 eV", "whole_molecule": {"held_by": "no bond or hydrogen bond, going by distances", "shortest_distances_Å": {"its Hf to an inhibitor's H": 2.99}, "height_of_its_Hf_above_the_undisturbed_layer's_highest_heavy_atom_Å": 2.8, "bader_charge_of_the_bound_molecule_e": 0.02, "binding_energy_eV": {"r²SCAN+rVV10": -0.74, "rev-vdW-DF2": -0.6, "optB88-vdW": -0.89, "spread": "0.29 eV (39%)"}, "vibrations": "estimated", "desorption": {"log10_rate_constant_per_second": {"r²SCAN+rVV10": [11.6, "at once", "at once"], "rev-vdW-DF2": ["at once", "at once", "at once"], "optB88-vdW": [9.8, 11.6, 12.8]}}}, "fastest_reaction_by_r²SCAN+rVV10_at_250_C": {"equation": "Hf(NMe₂)₄ → C₈H₂₃HfN₄* + H*, by C–H scission", "doubts": ["Some of these results are doubtful; see the notes after them."], "sort": "scission of one of its C–H bonds", "lengths_at_its_top_Å": {"C–H, parting": 1.61}, "vibrations": "estimated", "log10_prefactor_per_second_at_250_C": 10.6, "notes_on_the_results": {"doubts": ["By r²SCAN+rVV10 at 250 °C its H could return within a second, so its rate holds only if that H is carried off."]}}}, "HfO₂": {"note": "These take the layer as given, though r²SCAN+rVV10 doesn't show it to stay at 350 °C.", "cell": "1.19 nm², with 141 atoms in the slab and its layer, 1×1 k-points and a cutoff of 540 eV", "not_searched": ["The clean face's reaction Hf(NMe₂)₄ → Hf(NMe₂)₃* + NMe₂* wasn't searched here."], "whole_molecule": {"held_by": "no bond or hydrogen bond, going by distances", "shortest_distances_Å": {"its H to an inhibitor's H": 2.1}, "height_of_its_Hf_above_the_undisturbed_layer's_highest_heavy_atom_Å": 0.5, "bader_charge_of_the_bound_molecule_e": 0.0, "binding_energy_eV": {"r²SCAN+rVV10": -0.89, "rev-vdW-DF2": -0.7, "optB88-vdW": -1.17, "HSE06-D3(BJ)": -1.02, "ωB97M-V": -1.05, "spread": "0.47 eV (53%)"}, "vibrations": "estimated", "desorption": {"log10_prefactor_per_second_at_250_C": 19.1, "log10_rate_constant_per_second": {"r²SCAN+rVV10": [9.8, 11.6, 12.8], "rev-vdW-DF2": [12.1, "at once", "at once"], "optB88-vdW": [6.5, 9.0, 10.6], "HSE06-D3(BJ)": [8.3, 10.4, 11.8], "ωB97M-V": [7.9, 10.1, 11.5], "spread": [5.6, null, null]}}}, "fastest_reaction_by_r²SCAN+rVV10_at_250_C": {"equation": "Hf(NMe₂)₄ → HfC₈H₂₄N₄(H)*, with what it took from the face in brackets", "doubts": ["Some of these results are doubtful; see the notes after them."], "sort": "a reaction in which the face's O–H bond parts", "lengths_at_its_top_Å": {"O–H, parting": 1.17, "N–H, forming": 1.36}, "vibrations": "calculated and estimated", "log10_prefactor_per_second_at_250_C": 11.2, "notes_on_the_results": {"doubts": ["By r²SCAN+rVV10 at 250 °C its product mostly falls back, so its rate rests on the assumed further step, and would be higher if that is quicker.", "Its saddle wasn't followed down to the reactants and the products.", "Its product has a HfC₈H₂₅N₄ with no bond to the face or the layer. Whether that would stay wasn't calculated."]}}, "other_reactions": [{"equation": "O–H* + Hf(NMe₂)₄ → O–Hf(NMe₂)₃* + HNMe₂", "doubts": ["Some of these results are doubtful; see the notes after them."], "r²SCAN+rVV10": {"reaction_energy_with_the_by_product_in_the_gas_eV": -0.03}, "notes_on_the_results": {"doubts": ["The search drew one of the face's own O atoms 2.0 Å up, and the energies include that. No barrier to that was calculated.", "The search drew one of the face's own O atoms 2.1 Å up in the products, and the energies include that. No barrier to that was calculated.", "Other bonds changed too, or an inhibitor was pushed up, and the energies include that."]}}, {"equation": "O–[C₃H₉Si]* + Hf(NMe₂)₄ → O–Hf(NMe₂)₃* + [C₃H₉Si]NMe₂, where the inhibitor's group is in square brackets", "doubts": ["Some of these results are doubtful; see the notes after them."], "r²SCAN+rVV10": {"reaction_energy_with_the_by_product_in_the_gas_eV": -0.22}, "notes_on_the_results": {"doubts": ["Its saddle wasn't followed down to the reactants and the products.", "Other bonds changed too, or an inhibitor was pushed up, and the energies include that."]}}]}}, "precursor_on_a_layer_with_one_molecule_missing": {"Ru(0001)": {"note": "These take the layer as given, though r²SCAN+rVV10 doesn't show it to stay at 150 or 250 or 350 °C.", "cell": "1.57 nm², with 151 atoms in the slab and its layer, 2×2 k-points and a cutoff of 540 eV", "whole_molecule": {"held_by": "bonding of its N to the face's Ru and bonding of its Hf to the face's Ru", "shortest_distances_Å": {"its Hf to the face's Ru": 3.04, "its N to the face's Ru": 2.17}, "height_of_its_Hf_above_the_undisturbed_layer's_highest_heavy_atom_Å": -1.7, "bader_charge_of_the_bound_molecule_e": 0.04, "binding_energy_eV": {"r²SCAN+rVV10": -1.67, "rev-vdW-DF2": -0.93, "optB88-vdW": -1.13, "spread": "0.74 eV (44%)"}, "vibrations": "estimated", "desorption": {"log10_prefactor_per_second_at_250_C": 25.7, "log10_rate_constant_per_second": {"r²SCAN+rVV10": [6.0, 9.8, 12.3], "rev-vdW-DF2": ["at once", "at once", "at once"], "optB88-vdW": [12.4, "at once", "at once"]}}}, "fastest_reaction_by_r²SCAN+rVV10_at_250_C": {"equation": "Hf(NMe₂)₄ → C₈H₂₃HfN₄* + H*, by C–H scission", "doubts": ["Its way in between the inhibitors wasn't followed all the way from the gas, and may have a higher point.", "Its product was made from a whole precursor that had reached the metal, by moving one H atom, and no path to that form was searched. Its top was started from the clean face's saddle, set where that product lies.", "Some of these results are doubtful; see the notes after them."], "sort": "scission of one of its C–H bonds", "lengths_at_its_top_Å": {"C–H, parting": 1.52}, "reaction_energy_eV": {"r²SCAN+rVV10": -2.08, "rev-vdW-DF2": -1.39, "optB88-vdW": -1.52, "spread": "0.69 eV (33%)"}, "vibrations": "estimated", "log10_prefactor_per_second_at_250_C": 13.9, "notes_on_the_results": {"doubts": ["By r²SCAN+rVV10 at 250 °C its H could return within a second, so its rate holds only if that H is carried off.", "Its saddle wasn't followed down to the reactants and the products.", "The search moved inhibitors by up to 1.6 Å across the face, and the energies include that. No barrier to those moves was calculated, so the layer may block more than this shows."]}}, "other_reactions": [{"equation": "Hf(NMe₂)₄ → Hf(NMe₂)₃* + NMe₂*", "doubts": ["Some of these results are doubtful; see the notes after them."], "r²SCAN+rVV10": {"reaction_energy_eV": -1.37}, "notes_on_the_results": {"doubts": ["Its top is a constrained structure, and no saddle.", "At 250 °C its product mostly falls back.", "No top was located before its product, and none is given. A constrained structure beyond that product stands in for one in its rates, which would be about the same without it."]}}]}, "HfO₂": {"note": "These take the layer as given, though r²SCAN+rVV10 doesn't show it to stay at 350 °C.", "cell": "1.19 nm², with 129 atoms in the slab and its layer, 1×1 k-points and a cutoff of 540 eV", "not_searched": ["The clean face's reaction Hf(NMe₂)₄ → Hf(NMe₂)₃* + NMe₂* wasn't searched here."], "whole_molecule": {"held_by": "no bond or hydrogen bond, going by distances", "shortest_distances_Å": {"its C to the face's H": 2.3}, "height_of_its_Hf_above_the_undisturbed_layer's_highest_heavy_atom_Å": 0.3, "bader_charge_of_the_bound_molecule_e": 0.01, "binding_energy_eV": {"r²SCAN+rVV10": -1.01, "rev-vdW-DF2": -0.83, "optB88-vdW": -1.26, "HSE06-D3(BJ)": -1.19, "ωB97M-V": -1.13, "spread": "0.43 eV (43%)"}, "vibrations": "estimated", "desorption": {"log10_prefactor_per_second_at_250_C": 19.1, "log10_rate_constant_per_second": {"r²SCAN+rVV10": [8.4, 10.5, 11.9], "rev-vdW-DF2": [10.6, 12.2, "at once"], "optB88-vdW": [5.4, 8.1, 9.8], "HSE06-D3(BJ)": [6.2, 8.7, 10.4], "ωB97M-V": [7.0, 9.3, 10.9], "spread": [5.2, null]}}}, "other_reactions": [{"equation": "O–[C₃H₉Si]* + Hf(NMe₂)₄ → O–Hf(NMe₂)₃* + [C₃H₉Si]NMe₂, where the inhibitor's group is in square brackets", "r²SCAN+rVV10": {"reaction_energy_with_the_by_product_in_the_gas_eV": -0.65}}, {"equation": "Hf(NMe₂)₄ → its products* (H–N formed)", "doubts": ["Some of these results are doubtful; see the notes after them."], "r²SCAN+rVV10": {"reaction_energy_eV": -1.57}, "notes_on_the_results": {"doubts": ["No barrier was found.", "At 250 °C its product mostly falls back.", "That nothing hinders its way from the gas is the learned potential's finding alone.", "Other bonds changed too, or an inhibitor was pushed up, and the energies include that."]}}]}}, "comparison": {"about": "These are calculated steps on ideal slabs, and no forecast of whether or where a film grows, even where the methods agree. A rule that we built on such steps called 22 of 50 published cases of selective deposition rightly (44%), where always saying “no selectivity” gets 25. What follows comes from the same states as the rates above. The precursor's uptake is how often an empty site gains it for at least a second. Where the bound molecule stays that long, every collision is assumed to count, less any that a calculated saddle before that state turns back. Otherwise it's the collisions times the chance of its likeliest reaction that leaves its central atom there. It has a range where a product can fall back or carry that atom off, or where the whole molecule, if it ignored its neighbours, would fill most sites but leaves within a second, as the further step that uses that state up takes a second or no time. Where r²SCAN+rVV10 has a by-product leave within that second, its calculated exit is the further step, and gives no range. By our own criterion the inhibitor stays where a lone molecule takes the layer's form within 100 s at 100 Pa, and then can't return to the gas within a second. A form that loses an H to a metal, or an acidic one to a bare metallic nitride's N or a metal's adsorbed O (whose hop to the metal is assumed), stays instead unless it's over 0.2 eV uphill in free energy, with that H adsorbed or gone as H₂ at 0.1 Pa, and always where we lack the H's energy. The layer is then taken to be complete, unless heat removes one of its molecules, or takes one over the top of a scission on a metal (other than a β hydrogen's), within a second, which may only thin it, and the precursor then has no rate. Nor has it where a form that wouldn't last crosses such a top, or loses one of two fragments other than H, sooner than it returns to the gas. Otherwise, where no form stays the surface is taken to be clean, though a few molecules may still break there, and where only another form does, whose layer wasn't calculated, the precursor has no rate. A layer is full by our own cut-off on what a further molecule gains, and a missing molecule's site is as it was before the inhibitor came. Further bonds, cross-links and reactions of a molecule's leftover ligands are left out, and only a few sorts of loss were searched. A form that has given off a by-product is assumed not to return, though on a hydroxylated oxide it might, by taking a neighbouring OH's proton.", "the_inhibitor's_fate": {"Ru(0001)": {"note": "These leave out a possible way of decomposing, which wasn't searched.", "r²SCAN+rVV10": ["thins or decomposes", "thins or decomposes", "thins or decomposes"], "rev-vdW-DF2": ["thins or decomposes", "thins or decomposes", "thins or decomposes"], "optB88-vdW": ["thins or decomposes", "thins or decomposes", "thins or decomposes"]}, "HfO₂": {"r²SCAN+rVV10": ["stays", "stays", "thins or decomposes"], "rev-vdW-DF2": ["reacts too slowly to stay", "reacts too slowly to stay", "reacts too slowly to stay"], "optB88-vdW": ["stays", "stays", "thins or decomposes"], "HSE06-D3(BJ)": ["stays", "stays", "thins or decomposes"], "ωB97M-V": ["stays", "stays", "stays"]}}, "log10_of_the_precursor's_uptake_on_Ru(0001)_over_that_on_HfO₂": {"without the inhibitor": {"r²SCAN+rVV10": [0.0, 0.0, 0.0], "rev-vdW-DF2": [0.0, 0.0, 0.2], "optB88-vdW": [0.0, 0.0, 0.0], "spread": [0.0, 0.0, 0.2]}}, "at_250_C": {"the inhibitor": "By r²SCAN+rVV10, on Ru(0001) the inhibitor thins or decomposes, and on HfO₂ it stays. On Ru(0001) heat breaks up a better-held molecule of the layer in very roughly 10^-11 s (C₄H₁₁OSi* → CH₂* + C₃H₉OSi*, -0.5 eV), though its fragments may rejoin. What that leaves can differ from the calculated gap. On Ru(0001) H₂O removes a better-held molecule of the layer in about 10^1 s (C₄H₁₁OSi* + H₂O → SiMe₃(OMe) + OH*, +0.5 eV), which may only thin it, as it's crowded. What that leaves can differ from the calculated gap. On Ru(0001) 2 of the layer's 4 molecules broke further as it was packed. On HfO₂ heat removes a better-held molecule of the layer in about 10^3 s (C₃H₉OSi* + H* → C₃H₁₀OSi, +2.3 eV). What that leaves can differ from the calculated gap. On HfO₂ H₂O removes a better-held molecule of the layer in about 10^-1 s (C₃H₉OSi* + H₂O → C₃H₁₀OSi + OH*, +0.5 eV). What that leaves can differ from the calculated gap. On HfO₂ one more molecule would still lower the free energy, by about 0.3 eV, so a real layer may be denser, and may block better. By rev-vdW-DF2, on HfO₂ it reacts too slowly to stay. The film's own surface is like HfO₂, so in this model further doses of the inhibitor would fare on the film as they do there.", "without the inhibitor": "By r²SCAN+rVV10, on Ru(0001) the precursor binds by 4.0 eV and stays, and is assumed to be taken up at every collision, which is an upper limit, as any barrier on its way in is left out. On HfO₂ the precursor is taken up by reacting (O–H* + Hf(NMe₂)₄ → O–Hf(NMe₂)₃* + HNMe₂), at about 10^4 s⁻¹. Its calculated uptake is within tenfold on the two by all 3 methods. It's over 1 s⁻¹ on both by all 3 methods."}}, "run_times": {"about": "Measured hours of all the calculations that this pair draws on, most of which other records share. A card is a GPU.", "programs": ["dft", "dft", "PET-MAD-S 1.6.0", "dft-python", "simple-dftd3 1.7"], "r²SCAN+rVV10": {"core_hours": 2082.65}, "rev-vdW-DF2": {"core_hours": 264.78}, "optB88-vdW": {"core_hours": 246.32}, "HSE06-D3(BJ)": {"core_hours": 11.93, "card_hours": 0.36}, "ωB97M-V": {"core_hours": 185.59, "card_hours": 0.65}, "searches, and other runs": {"core_hours": 754.79, "card_hours": 0.48}}}